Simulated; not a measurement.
{"formula": "Cu2HgGeSeS3", "space_group": "Cm", "property": "point defect", "of": {"defect": "S vacancy", "site": ["S", "2a", 0.8938, 0, 0.7505]}, "method": {"name": "r²SCAN supercell at one k-point, searched from several starting structures in PBEsol, corrected for its size, and set against HSE06's band edges", "program": "VASP 6.6.1, with our DFT code for the band edges and the permittivity, and pydefect 0.10.1 for the correction", "known_error": "Seven anion vacancies' levels were 0.6 eV from measured ones on average; formation energies were 0.5 eV off for Schottky and Frenkel pairs, nearly all in halides, and a like calculation of neutral oxygen vacancies was 0.8 eV off."}, "notes": ["Only the nearest neighbours are listed, so longer bonds may be left out.", "The remaining notes are on the crystal's structure and ground state.", "r²SCAN puts Cu's and Ag's filled d levels too high, so such a compound's gap is typically 0.6 to 1.1 eV too narrow, and can close."], "caution": "Some of these results are doubtful; see the notes after them.", "values": {"host_band_gap_eV": 0.94, "stable_charges": [0], "transition_levels": [], "formation_energy_with_fermi_level_at_valence_band_top_eV": {"0": 0.79, "-1": 1.85, "-2": 3.11}, "formation_energy_with_fermi_level_in_mid_gap_eV": 0.79, "growth_for_these_energies": {"favours_the_defect": "most", "chemical_potentials_from_elements_at_0_K_eV": {"S": -0.6}, "in_equilibrium_with": ["the phases into which the crystal would decompose, in its place", "elemental Ge", "solid GeS₂ from the Materials Project"]}}, "structure": {"cell": {"a": 7.894, "b": 7.877, "c": 6.596, "beta": 126.21}, "sites": [["Cu", "4b", 0, 0.2351, 0], ["Hg", "2a", 0.4911, 0, 0.4839], ["Ge", "2a", 0.9815, 0, 0.4806], ["Se", "2a", 0.3548, 0, 0.7649], ["S", "2a", 0.8938, 0, 0.7505], ["S", "4b", 0.3546, 0.2751, 0.2156]], "relaxed_in": "r²SCAN", "starting_structure": "a calculated one from the Open Quantum Materials Database"}, "ground_state": {"method": "r²SCAN", "program": "our DFT code", "energy_above_hull_meV_per_atom": 24, "magnetic_order": "none"}, "notes_on_the_results": {"notes": ["Charges from +2 to −2 were calculated, in a supercell of 48 atoms whose images lie 10.3 Å apart. There, at one mean-value k-point, away from Γ, VASP relaxed 13 defect structures with PBEsol, and then, with r²SCAN, the best at each charge that the defect held. A relaxation stops, often at its first step in the second functional, once it is predicted to gain under 4 meV more in the first or 8 meV in the second, and that gain is counted. One that runs out of steps may have up to 50 meV left. The size correction (after Kumagai and Oba) uses a static permittivity of 12.9 to 16.3 by axis, from our DFT code's perturbation theory with r²SCAN. That functional gives this crystal a direct gap of only 0.24 eV, so the permittivity is a rough one, from a coarse k-mesh that avoids the points of high symmetry. Of two sites it is on the one that is lowest at a charge of +2, by 0.00 eV in PBEsol. Its other charges were started only there, and on another site its levels may differ.", "Aligned by the mean electrostatic potential, HSE06's valence-band top lies 0.58 eV below r²SCAN's, and its conduction-band bottom 0.12 eV above r²SCAN's, whose gap is 0.24 eV with the supercell's settings. These values leave out spin–orbit coupling, which hardly changes the ground state's gap. Unless it is said below, a deep level stays put while those edges move, so its depth changes by that edge's shift.", "The defect is neutral at every Fermi level, with no level in the gap. No negative state was found to be stable in the gap (though the crossing (0/−1) lies only 0.12 eV inside the conduction band).", "At a charge of 0, its nearest Ge (at first 2.26 Å away) moves about 0.2 Å inwards, its 2 nearest Cu (at first 2.28 Å away) move about 0.6 Å outwards, and its nearest Hg (at first 2.57 Å away) moves about 0.95 Å inwards.", "At a charge of −2 it or the atoms near it can rearrange, but the best such structure that was found misses being stable by 0.43 eV where it comes nearest: one Hg atom nearby moves 1.8 Å towards the site, and then has 2 Cu at 2.74 to 2.77 Å, 1 Ge at 2.89 Å and 1 Se at 3.10 Å.", "These energies put the crystal 24 meV per atom above its competing phases of other formulas, which is within the functional's error, so it is taken as level with them, which narrows the chemical potentials' range or fixes them."]}, "run_times": {"this_property": ["Our DFT code, r²SCAN single point (8 atoms, 60 k-points): 10 s on 4 vCPUs (AMD EPYC).", "Our DFT code, HSE06 single point with band energies, 2 runs (8 atoms, 100 k-points): 84 s (bands at 3 k-points) and 1.8 min (bands at 5 k-points) on 16 vCPUs (AMD EPYC).", "Our DFT code, HSE06 single point (8 atoms, 100 k-points): 56 s on 16 vCPUs (AMD EPYC).", "Our DFT code, r²SCAN single point with band energies (8 atoms, 128 k-points, bands at 4 k-points): 15 s on 4 vCPUs (AMD EPYC).", "Our DFT code, r²SCAN DFPT permittivity and Born charges with their ground state (8 atoms, 60 k-points): 2.8 min on 16 vCPUs (AMD EPYC).", "Our DFT code, r²SCAN DFPT Γ-point phonons with their ground state (8 atoms, 60 k-points): 13 min on 16 vCPUs (AMD EPYC).", "pydefect, finite-size charge corrections, 12 runs: 2 to 3 s each on 4 vCPUs (AMD EPYC), summing to 29 s.", "Its runs, timed or not, include those on the perfect crystal, and any on an element, but not those behind its hull of competing phases."]}}